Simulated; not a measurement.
{"formula": "C4H6FN3Zn", "space_group": "I-42d", "property": "Raman spectrum", "method": {"name": "harmonic modes at Γ, from force constants by displacements in r²SCAN+rVV10, and Born charges and Raman tensors by perturbation theory in r²SCAN, with Placzek's formula for a powder's areas at 532 nm and 300 K, off resonance", "program": "The DFT code, with our own scripts for the modes, their symmetries and their areas", "known_error": "In our tests on 40 insulators, half of 110 measured Raman lines were met within 1.4%, and nine in ten within 7%; the line of largest area was the one that is measured strongest in 8 of 10 crystals (whose spectra we took from memory), and no efficiency was set against a measured one."}, "notes": ["Strongest means of largest area. Widths aren't calculated, and a narrow line may stand taller.", "Only a few kinds of bond are examined in naming a mode's motion, so it may also stretch others.", "Polar modes are given at their transverse frequencies, with only the Raman area that is scattered within about 15 cm⁻¹ of those. Their longitudinal and oblique waves scatter at other frequencies, and are left out of the lines, the total and the shares.", "Stability away from Γ wasn't calculated.", "The remaining notes are on the crystal's structure and ground state.", "The gap in r²SCAN+rVV10 is typically 20 to 30% too narrow, by our tests."], "caution": "Some of these results are doubtful; see the notes after them.", "structure": {"cell": {"a": 13.33, "c": 6.452}, "sites": [["Zn", "8d", 0.1924, 0.25, 0.125], ["C", "16e", 0.0103, 0.1543, 0.7933], ["C", "16e", 0.0215, 0.7113, 0.2704], ["N", "8d", 0.0411, 0.25, 0.125], ["N", "16e", 0.1165, 0.7259, 0.2186], ["H", "16e", 0.0265, 0.0764, 0.8344], ["H", "16e", 0.0493, 0.6559, 0.5722], ["H", "16e", 0.0789, 0.1849, 0.7275], ["F", "8d", 0.6849, 0.25, 0.125]], "relaxed_in": "r²SCAN+rVV10", "starting_structure": "a measured one from the Crystallography Open Database"}, "values": {"lines_allowed_by_symmetry": 109, "strongest_line_cm-1": 3030, "strongest_line_percent_of_area": 28, "strongest_line_efficiency_1e-9_per_cm_per_sr": 140, "total_efficiency_1e-9_per_cm_per_sr": 500, "lines": [{"frequency_cm-1": 40, "symmetry": "E", "area_percent_of_strongest": null, "kinetic_energy_and_motion": "F 75%, N 16%"}, {"frequency_cm-1": 47, "symmetry": "B2", "area_percent_of_strongest": null, "kinetic_energy_and_motion": "F 66%, C 18%"}, {"frequency_cm-1": 84, "symmetry": "B2", "area_percent_of_strongest": "<1", "kinetic_energy_and_motion": "C 34%, F 25%, N 24%; shifts C₄H₆N₃ groups"}, {"frequency_cm-1": 99, "symmetry": "E", "area_percent_of_strongest": 5, "kinetic_energy_and_motion": "C 54%, N 16%, H 16%"}, {"frequency_cm-1": 126, "symmetry": "E", "area_percent_of_strongest": "<1", "kinetic_energy_and_motion": "C 51%, N 30%; shifts C₄H₆N₃ groups"}, {"frequency_cm-1": 139, "symmetry": "A1", "area_percent_of_strongest": 5, "kinetic_energy_and_motion": "Zn 44%, C 31%, N 20%"}, {"frequency_cm-1": 141, "symmetry": "B2", "area_percent_of_strongest": "<1", "kinetic_energy_and_motion": "Zn 64%"}, {"frequency_cm-1": 151, "symmetry": "E", "area_percent_of_strongest": "<1", "kinetic_energy_and_motion": "C 41%, Zn 23%, H 19%; turns C₄H₆N₃ groups"}, {"frequency_cm-1": 154, "symmetry": "B1", "area_percent_of_strongest": "<1", "kinetic_energy_and_motion": "C 64%, H 27%; turns C₄H₆N₃ groups"}, {"frequency_cm-1": 159, "symmetry": "B2", "area_percent_of_strongest": "<1", "kinetic_energy_and_motion": "C 44%, N 28%, H 21%; turns C₄H₆N₃ groups"}, {"frequency_cm-1": 162, "symmetry": "E", "area_percent_of_strongest": 9, "kinetic_energy_and_motion": "C 36%, Zn 30%, N 19%"}, {"frequency_cm-1": 164, "symmetry": "B1", "area_percent_of_strongest": "<1", "kinetic_energy_and_motion": "Zn 62%"}, {"frequency_cm-1": 177, "symmetry": "A1", "area_percent_of_strongest": 14, "kinetic_energy_and_motion": "C 50%, H 24%, Zn 19%; turns C₄H₆N₃ groups"}, {"frequency_cm-1": 182, "symmetry": "E", "area_percent_of_strongest": "<1", "kinetic_energy_and_motion": "Zn 42%, C 22%, N 16%"}, {"frequency_cm-1": 194, "symmetry": "B2", "area_percent_of_strongest": 2, "kinetic_energy_and_motion": "Zn 64%, C 22%"}, {"frequency_cm-1": 197, "symmetry": "E", "area_percent_of_strongest": 7, "kinetic_energy_and_motion": "H 75%, Zn 17%; bends C₄H₆N₃ groups"}, {"frequency_cm-1": 214, "symmetry": "B2", "area_percent_of_strongest": 1, "kinetic_energy_and_motion": "H 83%; bends C₄H₆N₃ groups"}, {"frequency_cm-1": 216, "symmetry": "E", "area_percent_of_strongest": "<1", "kinetic_energy_and_motion": "Zn 40%, N 18%, C 17%"}, {"frequency_cm-1": 229, "symmetry": "E", "area_percent_of_strongest": "<1", "kinetic_energy_and_motion": "N 33%, C 27%, H 17%; turns C₄H₆N₃ groups"}, {"frequency_cm-1": 233, "symmetry": "A1", "area_percent_of_strongest": 2, "kinetic_energy_and_motion": "C 32%, Zn 26%, F 17%"}, {"frequency_cm-1": 237, "symmetry": "B1", "area_percent_of_strongest": 6, "kinetic_energy_and_motion": "C 51%, Zn 19%, H 18%; shifts C₄H₆N₃ groups"}, {"frequency_cm-1": 242, "symmetry": "B2", "area_percent_of_strongest": 5, "kinetic_energy_and_motion": "N 75%; bends C₄H₆N₃ groups"}, {"frequency_cm-1": 247, "symmetry": "E", "area_percent_of_strongest": "<1", "kinetic_energy_and_motion": "C 33%, Zn 23%, N 22%"}, {"frequency_cm-1": 254, "symmetry": "B2", "area_percent_of_strongest": 5, "kinetic_energy_and_motion": "C 39%, H 30%, N 25%; turns C₄H₆N₃ groups"}, {"frequency_cm-1": 266, "symmetry": "E", "area_percent_of_strongest": "<1", "kinetic_energy_and_motion": "H 47%, N 21%, C 20%; bends C₄H₆N₃ groups"}, {"frequency_cm-1": 283, "symmetry": "A1", "area_percent_of_strongest": "<1", "kinetic_energy_and_motion": "F 38%, H 36%, C 21%; bends C₄H₆N₃ groups"}, {"frequency_cm-1": 292, "symmetry": "E", "area_percent_of_strongest": "<1", "kinetic_energy_and_motion": "H 48%, N 22%, C 18%; bends C₄H₆N₃ groups"}, {"frequency_cm-1": 293, "symmetry": "B1", "area_percent_of_strongest": 1, "kinetic_energy_and_motion": "F 64%, Zn 15%"}, {"frequency_cm-1": 307, "symmetry": "A1", "area_percent_of_strongest": 8, "kinetic_energy_and_motion": "H 58%, F 20%, C 16%; bends C₄H₆N₃ groups"}, {"frequency_cm-1": 307, "symmetry": "B1", "area_percent_of_strongest": 9, "kinetic_energy_and_motion": "H 83%; bends C₄H₆N₃ groups"}, {"frequency_cm-1": 344, "symmetry": "E", "area_percent_of_strongest": "<1", "kinetic_energy_and_motion": "F 33%, C 22%, Zn 19%"}, {"frequency_cm-1": 360, "symmetry": "E", "area_percent_of_strongest": "<1", "kinetic_energy_and_motion": "F 31%, C 24%, N 23%"}, {"frequency_cm-1": 362, "symmetry": "B1", "area_percent_of_strongest": "<1", "kinetic_energy_and_motion": "C 35%, N 32%, F 17%; bends C₄H₆N₃ groups"}, {"frequency_cm-1": 365, "symmetry": "A1", "area_percent_of_strongest": 2, "kinetic_energy_and_motion": "C 40%, N 28%, H 22%; bends C₄H₆N₃ groups"}, {"frequency_cm-1": 377, "symmetry": "E", "area_percent_of_strongest": "<1", "kinetic_energy_and_motion": "C 42%, H 28%, N 22%; bends C₄H₆N₃ groups"}, {"frequency_cm-1": 377, "symmetry": "A1", "area_percent_of_strongest": 3, "kinetic_energy_and_motion": "C 36%, H 27%, N 19%; bends C₄H₆N₃ groups"}, {"frequency_cm-1": 394, "symmetry": "B1", "area_percent_of_strongest": 1, "kinetic_energy_and_motion": "C 46%, H 27%, N 21%; bends C₄H₆N₃ groups"}, {"frequency_cm-1": 426, "symmetry": "B2", "area_percent_of_strongest": "<1", "kinetic_energy_and_motion": "F 76%; stretches Zn–F"}, {"frequency_cm-1": 437, "symmetry": "E", "area_percent_of_strongest": "<1", "kinetic_energy_and_motion": "F 92%; stretches Zn–F"}, {"frequency_cm-1": 488, "symmetry": "E", "area_percent_of_strongest": "<1", "kinetic_energy_and_motion": "N 42%, C 32%, H 25%; bends C₄H₆N₃ groups"}, {"frequency_cm-1": 495, "symmetry": "B2", "area_percent_of_strongest": "<1", "kinetic_energy_and_motion": "N 40%, C 28%, H 22%; bends C₄H₆N₃ groups"}, {"frequency_cm-1": 629, "symmetry": "E", "area_percent_of_strongest": 1, "kinetic_energy_and_motion": "C 74%, H 18%; bends C₄H₆N₃ groups"}, {"frequency_cm-1": 630, "symmetry": "A1", "area_percent_of_strongest": 16, "kinetic_energy_and_motion": "C 75%, H 17%; bends C₄H₆N₃ groups"}, {"frequency_cm-1": 632, "symmetry": "B1", "area_percent_of_strongest": "<1", "kinetic_energy_and_motion": "C 74%, H 18%; bends C₄H₆N₃ groups"}, {"frequency_cm-1": 703, "symmetry": "B1", "area_percent_of_strongest": "<1", "kinetic_energy_and_motion": "N 62%, C 29%; bends C₄H₆N₃ groups"}, {"frequency_cm-1": 704, "symmetry": "E", "area_percent_of_strongest": "<1", "kinetic_energy_and_motion": "N 42%, C 42%, H 16%; bends C₄H₆N₃ groups"}, {"frequency_cm-1": 704, "symmetry": "E", "area_percent_of_strongest": "<1", "kinetic_energy_and_motion": "N 59%, C 31%; bends C₄H₆N₃ groups"}, {"frequency_cm-1": 704, "symmetry": "B2", "area_percent_of_strongest": "<1", "kinetic_energy_and_motion": "C 45%, N 39%, H 16%; bends C₄H₆N₃ groups"}, {"frequency_cm-1": 706, "symmetry": "A1", "area_percent_of_strongest": "<1", "kinetic_energy_and_motion": "N 62%, C 29%; bends C₄H₆N₃ groups"}, {"frequency_cm-1": 783, "symmetry": "B2", "area_percent_of_strongest": "<1", "kinetic_energy_and_motion": "C 46%, N 40%; bends C₄H₆N₃ groups"}, {"frequency_cm-1": 783, "symmetry": "E", "area_percent_of_strongest": "<1", "kinetic_energy_and_motion": "C 46%, N 40%; bends C₄H₆N₃ groups"}, {"frequency_cm-1": 993, "symmetry": "A1", "area_percent_of_strongest": 1, "kinetic_energy_and_motion": "H 67%, C 21%; bends C₄H₆N₃ groups"}, {"frequency_cm-1": 996, "symmetry": "E", "area_percent_of_strongest": "<1", "kinetic_energy_and_motion": "H 67%, C 21%; bends C₄H₆N₃ groups"}, {"frequency_cm-1": 999, "symmetry": "B1", "area_percent_of_strongest": "<1", "kinetic_energy_and_motion": "H 67%, C 21%; bends C₄H₆N₃ groups"}, {"frequency_cm-1": 1032, "symmetry": "B2", "area_percent_of_strongest": "<1", "kinetic_energy_and_motion": "H 58%, C 24%, N 18%; bends C₄H₆N₃ groups"}, {"frequency_cm-1": 1033, "symmetry": "E", "area_percent_of_strongest": "<1", "kinetic_energy_and_motion": "H 59%, C 24%, N 18%; bends C₄H₆N₃ groups"}, {"frequency_cm-1": 1042, "symmetry": "E", "area_percent_of_strongest": "<1", "kinetic_energy_and_motion": "H 61%, C 35%; bends C₄H₆N₃ groups"}, {"frequency_cm-1": 1047, "symmetry": "B1", "area_percent_of_strongest": "<1", "kinetic_energy_and_motion": "H 61%, C 35%; bends C₄H₆N₃ groups"}, {"frequency_cm-1": 1047, "symmetry": "A1", "area_percent_of_strongest": 2, "kinetic_energy_and_motion": "H 62%, C 35%; bends C₄H₆N₃ groups"}, {"frequency_cm-1": 1048, "symmetry": "E", "area_percent_of_strongest": "<1", "kinetic_energy_and_motion": "H 60%, C 37%; bends C₄H₆N₃ groups"}, {"frequency_cm-1": 1052, "symmetry": "B2", "area_percent_of_strongest": "<1", "kinetic_energy_and_motion": "H 61%, C 36%; bends C₄H₆N₃ groups"}, {"frequency_cm-1": 1107, "symmetry": "E", "area_percent_of_strongest": "<1", "kinetic_energy_and_motion": "N 76%, C 19%"}, {"frequency_cm-1": 1111, "symmetry": "B2", "area_percent_of_strongest": "<1", "kinetic_energy_and_motion": "N 75%, C 19%"}, {"frequency_cm-1": 1116, "symmetry": "B1", "area_percent_of_strongest": 2, "kinetic_energy_and_motion": "N 92%; stretches Zn–N"}, {"frequency_cm-1": 1119, "symmetry": "E", "area_percent_of_strongest": "<1", "kinetic_energy_and_motion": "N 92%; stretches Zn–N"}, {"frequency_cm-1": 1120, "symmetry": "A1", "area_percent_of_strongest": 5, "kinetic_energy_and_motion": "N 91%; stretches Zn–N"}, {"frequency_cm-1": 1148, "symmetry": "A1", "area_percent_of_strongest": "<1", "kinetic_energy_and_motion": "N 90%; stretches N–N"}, {"frequency_cm-1": 1149, "symmetry": "E", "area_percent_of_strongest": "<1", "kinetic_energy_and_motion": "N 90%; stretches N–N"}, {"frequency_cm-1": 1150, "symmetry": "B1", "area_percent_of_strongest": 1, "kinetic_energy_and_motion": "N 90%; stretches N–N"}, {"frequency_cm-1": 1349, "symmetry": "B2", "area_percent_of_strongest": "<1", "kinetic_energy_and_motion": "C 49%, N 29%, H 22%; stretches C–N antisymmetrically"}, {"frequency_cm-1": 1351, "symmetry": "E", "area_percent_of_strongest": 2, "kinetic_energy_and_motion": "C 51%, N 31%, H 18%; stretches C–N antisymmetrically"}, {"frequency_cm-1": 1383, "symmetry": "B1", "area_percent_of_strongest": "<1", "kinetic_energy_and_motion": "H 79%, C 18%; bends C₄H₆N₃ groups"}, {"frequency_cm-1": 1384, "symmetry": "E", "area_percent_of_strongest": 1, "kinetic_energy_and_motion": "H 74%, C 20%; bends C₄H₆N₃ groups"}, {"frequency_cm-1": 1385, "symmetry": "B2", "area_percent_of_strongest": "<1", "kinetic_energy_and_motion": "H 70%, C 24%; bends C₄H₆N₃ groups"}, {"frequency_cm-1": 1387, "symmetry": "E", "area_percent_of_strongest": 1, "kinetic_energy_and_motion": "H 79%, C 18%; bends C₄H₆N₃ groups"}, {"frequency_cm-1": 1396, "symmetry": "A1", "area_percent_of_strongest": "<1", "kinetic_energy_and_motion": "H 77%, C 19%; bends C₄H₆N₃ groups"}, {"frequency_cm-1": 1424, "symmetry": "A1", "area_percent_of_strongest": "<1", "kinetic_energy_and_motion": "H 50%, C 38%; bends C₄H₆N₃ groups"}, {"frequency_cm-1": 1427, "symmetry": "E", "area_percent_of_strongest": "<1", "kinetic_energy_and_motion": "H 53%, C 36%; bends C₄H₆N₃ groups"}, {"frequency_cm-1": 1440, "symmetry": "B1", "area_percent_of_strongest": 3, "kinetic_energy_and_motion": "H 56%, C 34%; bends C₄H₆N₃ groups"}, {"frequency_cm-1": 1452, "symmetry": "B2", "area_percent_of_strongest": 10, "kinetic_energy_and_motion": "H 81%; bends C₄H₆N₃ groups"}, {"frequency_cm-1": 1454, "symmetry": "E", "area_percent_of_strongest": 6, "kinetic_energy_and_motion": "H 81%, C 15%; bends C₄H₆N₃ groups"}, {"frequency_cm-1": 1468, "symmetry": "E", "area_percent_of_strongest": 2, "kinetic_energy_and_motion": "H 93%; bends C₄H₆N₃ groups"}, {"frequency_cm-1": 1472, "symmetry": "B2", "area_percent_of_strongest": "<1", "kinetic_energy_and_motion": "H 95%; bends C₄H₆N₃ groups"}, {"frequency_cm-1": 1479, "symmetry": "E", "area_percent_of_strongest": 5, "kinetic_energy_and_motion": "H 77%, C 20%; bends C₄H₆N₃ groups"}, {"frequency_cm-1": 1479, "symmetry": "A1", "area_percent_of_strongest": 23, "kinetic_energy_and_motion": "H 55%, C 40%; bends C₄H₆N₃ groups"}, {"frequency_cm-1": 1483, "symmetry": "B1", "area_percent_of_strongest": "<1", "kinetic_energy_and_motion": "H 86%; bends C₄H₆N₃ groups"}, {"frequency_cm-1": 1488, "symmetry": "B1", "area_percent_of_strongest": 2, "kinetic_energy_and_motion": "C 59%, H 34%"}, {"frequency_cm-1": 1489, "symmetry": "E", "area_percent_of_strongest": "<1", "kinetic_energy_and_motion": "C 50%, H 45%"}, {"frequency_cm-1": 1490, "symmetry": "A1", "area_percent_of_strongest": 3, "kinetic_energy_and_motion": "H 66%, C 30%; bends C₄H₆N₃ groups"}, {"frequency_cm-1": 1508, "symmetry": "E", "area_percent_of_strongest": "<1", "kinetic_energy_and_motion": "C 62%, N 24%; stretches C–N"}, {"frequency_cm-1": 1510, "symmetry": "B2", "area_percent_of_strongest": "<1", "kinetic_energy_and_motion": "C 63%, N 25%; stretches C–N"}, {"frequency_cm-1": 1537, "symmetry": "E", "area_percent_of_strongest": 3, "kinetic_energy_and_motion": "C 57%, H 26%, N 18%; stretches C–N"}, {"frequency_cm-1": 1540, "symmetry": "B1", "area_percent_of_strongest": "<1", "kinetic_energy_and_motion": "C 57%, H 24%, N 19%; stretches C–N"}, {"frequency_cm-1": 1541, "symmetry": "A1", "area_percent_of_strongest": 16, "kinetic_energy_and_motion": "C 54%, H 31%, N 16%; stretches C–N"}, {"frequency_cm-1": 3028, "symmetry": "E", "area_percent_of_strongest": "<1", "kinetic_energy_and_motion": "H 96%; stretches C–H"}, {"frequency_cm-1": 3029, "symmetry": "E", "area_percent_of_strongest": "<1", "kinetic_energy_and_motion": "H 96%; stretches C–H"}, {"frequency_cm-1": 3030, "symmetry": "B2", "area_percent_of_strongest": 5, "kinetic_energy_and_motion": "H 97%; stretches C–H symmetrically"}, {"frequency_cm-1": 3030, "symmetry": "A1", "area_percent_of_strongest": 100, "kinetic_energy_and_motion": "H 96%; stretches C–H"}, {"frequency_cm-1": 3032, "symmetry": "B1", "area_percent_of_strongest": 4, "kinetic_energy_and_motion": "H 96%; stretches C–H"}, {"frequency_cm-1": 3097, "symmetry": "E", "area_percent_of_strongest": "<1", "kinetic_energy_and_motion": "H 92%; stretches C–H antisymmetrically"}, {"frequency_cm-1": 3099, "symmetry": "B2", "area_percent_of_strongest": 3, "kinetic_energy_and_motion": "H 92%; stretches C–H antisymmetrically"}, {"frequency_cm-1": 3104, "symmetry": "E", "area_percent_of_strongest": "<1", "kinetic_energy_and_motion": "H 92%; stretches C–H antisymmetrically"}, {"frequency_cm-1": 3105, "symmetry": "A1", "area_percent_of_strongest": 12, "kinetic_energy_and_motion": "H 92%; stretches C–H antisymmetrically"}, {"frequency_cm-1": 3106, "symmetry": "B1", "area_percent_of_strongest": 15, "kinetic_energy_and_motion": "H 92%; stretches C–H antisymmetrically"}, {"frequency_cm-1": 3141, "symmetry": "B2", "area_percent_of_strongest": 2, "kinetic_energy_and_motion": "H 91%; stretches C–H antisymmetrically"}, {"frequency_cm-1": 3141, "symmetry": "E", "area_percent_of_strongest": 12, "kinetic_energy_and_motion": "H 91%; stretches C–H antisymmetrically"}, {"frequency_cm-1": 3146, "symmetry": "B1", "area_percent_of_strongest": "<1", "kinetic_energy_and_motion": "H 91%; stretches C–H antisymmetrically"}, {"frequency_cm-1": 3146, "symmetry": "E", "area_percent_of_strongest": "<1", "kinetic_energy_and_motion": "H 91%; stretches C–H antisymmetrically"}, {"frequency_cm-1": 3146, "symmetry": "A1", "area_percent_of_strongest": 2, "kinetic_energy_and_motion": "H 91%; stretches C–H antisymmetrically"}], "optical_modes_by_where_symmetry_allows_them": {"Raman": "21A1 + 21B1", "Raman and infrared": "23B2 + 44E", "neither Raman nor infrared": "24A2"}, "mean_electronic_permittivity": 2.59}, "ground_state": {"method": "r²SCAN+rVV10", "program": "dft", "energy_above_hull_meV_per_atom": 111, "magnetic_order": "none"}, "notes_on_the_results": {"notes": ["Its lines under 50 cm⁻¹ aren't counted among the strongest, in the shares or in the efficiencies. They lie close to the laser's own line, and their areas go nearly as the inverse square of an unsure frequency. As calculated, and in percent of the strongest line above 50 cm⁻¹, those areas are 3 at 40 and 14 at 47 cm⁻¹.", "In the vibration at 3030 cm⁻¹, with the largest move of an atom taken as 0.1 Å, the first-order changes of length include +0.04 to +0.11 Å for C–H (1.09 Å long).", "For the three strongest lines above 50 cm⁻¹, the sites with at least 15% of the kinetic energy are: H1 (67%) and H2 (17%) in the A1 line at 3030 cm⁻¹; C2 (33%), H3 (27%) and H1 (15%) in the A1 line at 1479 cm⁻¹; C1 (63%) in the A1 line at 630 cm⁻¹. An element's sites are numbered in the structure's order.", "The lowest frequency is too near zero to tell whether the crystal would distort, since for such a vibration a real one under 20 cm⁻¹ can't be told from an imaginary one."]}, "run_times": {"this_property": ["r²SCAN+rVV10 finite-difference Γ-point phonons with their ground state (60 atoms, 24 k-points): 8.5 min on 16 vCPUs (Intel Xeon).", "r²SCAN DFPT permittivity and Born charges with their ground state (60 atoms, 24 k-points, further k-points of its own for the field's response): 24 s on 16 vCPUs (AMD EPYC).", "r²SCAN DFPT Raman tensors and χ⁽²⁾ with their ground state (60 atoms, 3×3×3 k-mesh, further k-points of its own for the field's response): 3.9 min on 16 vCPUs (Intel Xeon).", "Together these used 3.4 vCPU-hours."]}}